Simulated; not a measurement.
{"formula": "C7H11N3O2S", "space_group": "P-1", "property": "relaxed structure and formation energy", "method": {"name": "r²SCAN+rVV10", "program": "dft", "known_error": "On molecular and organic crystals with hydrogen in our tests, none with a Hubbard U, it put 14 formation energies 0.1 eV per atom below their measured enthalpies, and made volumes 5% too small, on average. Its competing phases and elements may have used any of our builds. Put on one zero, their energies agreed within 0.13 meV per atom in nine of ten, but about one magnetic run in fifty ended in another state."}, "notes": ["The hull is built from a list of measured and predicted phases of these elements, in the same method. Most of those were relaxed by a learned potential and then loosely by DFT, which in a few left the potential's cell as it was.", "The formation energy leaves out zero-point energy, which matters with so much hydrogen.", "The cohesive energy is relative to free atoms, and not to free molecules.", "An organic compound can lie far above the hull and still keep, since its bonds change only over high barriers.", "The groups are judged by their atoms' distances, and leave out bonds to metals.", "A label such as C1 counts that element's sites, in the structure's order.", "The formation energy is relative to graphite, H₂ molecules, O₂ molecules, N₂ molecules and orthorhombic S₈.", "Our list of phases has no other structure of this formula, so none was compared.", "In a crystal of molecules, the gap in r²SCAN+rVV10 was typically 35 to 45% narrower than by G₀W₀ in our tests."], "structure": {"cell": {"a": 6.404, "b": 7.398, "c": 9.786, "alpha": 96.45, "beta": 96.11, "gamma": 102.65}, "sites": [["C", "2i", 0.0539, 0.4879, 0.34], ["C", "2i", 0.1327, 0.2579, 0.7347], ["C", "2i", 0.2088, 0.3095, 0.8906], ["C", "2i", 0.2555, 0.7691, 0.3499], ["C", "2i", 0.2658, 0.4895, 0.3864], ["C", "2i", 0.3251, 0.9734, 0.3499], ["C", "2i", 0.3875, 0.2117, 0.9304], ["H", "2i", 0.0866, 0.9189, 0.0546], ["H", "2i", 0.0821, 0.1064, 0.7088], ["H", "2i", 0.269, 0.4609, 0.9151], ["H", "2i", 0.2685, 0.3066, 0.6788], ["H", "2i", 0.2755, 0.0485, 0.439], ["H", "2i", 0.2568, 1.0198, 0.257], ["H", "2i", 0.3314, 0.3746, 0.4155], ["H", "2i", 0.3335, 0.0603, 0.899], ["H", "2i", 0.4402, 0.2391, 0.042], ["H", "2i", 0.5003, 0.0137, 0.3581], ["H", "2i", 0.5266, 0.262, 0.8777], ["O", "2i", 0.0966, 0.8106, 0.6384], ["O", "2i", 0.3035, 0.6444, 0.7283], ["N", "2i", 0.0491, 0.6679, 0.3159], ["N", "2i", 0.1258, 0.6629, 0.677], ["N", "2i", 0.3887, 0.6636, 0.392], ["S", "2i", 0.0125, 0.7361, 1.005]], "relaxed_in": "r²SCAN+rVV10", "before_relaxation": {"source": "a measured one from the Crystallography Open Database", "space_group": "P-1", "cell": {"a": 6.534, "b": 7.549, "c": 9.724, "alpha": 92.89, "beta": 96.16, "gamma": 102.71}, "sites": [["C", "2i", 0.0665, 0.4903, 0.3369], ["C", "2i", 0.1221, 0.2629, 0.7495], ["C", "2i", 0.1903, 0.3181, 0.9023], ["C", "2i", 0.2595, 0.764, 0.3372], ["C", "2i", 0.2708, 0.4916, 0.382], ["C", "2i", 0.3267, 0.9633, 0.3261], ["C", "2i", 0.3766, 0.2403, 0.9546], ["H", "2i", 0.07, 0.8857, 0.024], ["H", "2i", 0.0853, 0.131, 0.7359], ["H", "2i", 0.2331, 0.4513, 0.915], ["H", "2i", 0.2403, 0.3066, 0.6982], ["H", "2i", 0.2636, 0.0264, 0.3921], ["H", "2i", 0.2823, 0.9917, 0.2341], ["H", "2i", 0.3205, 0.3906, 0.4086], ["H", "2i", 0.342, 0.1108, 0.9334], ["H", "2i", 0.4086, 0.2667, 0.0532], ["H", "2i", 0.4779, 0.0006, 0.3449], ["H", "2i", 0.4972, 0.2942, 0.9103], ["O", "2i", 0.0776, 0.8042, 0.6355], ["O", "2i", 0.285, 0.6398, 0.7215], ["N", "2i", 0.0586, 0.6662, 0.307], ["N", "2i", 0.1101, 0.6596, 0.675], ["N", "2i", 0.3914, 0.6626, 0.3824], ["S", "2i", 0.0274, 0.758, 0.9995]]}}, "values": {"formation_energy_eV_per_atom": -0.117, "energy_above_hull_meV_per_atom": 323, "cohesive_energy_eV_per_atom": 4.4, "band_gap_eV": 2.34, "gap_is_direct": false, "least_direct_gap_eV": 2.44, "density_g_per_cm3": 1.5, "volume_Å3_per_atom": 9.28, "magnetic_order": "none", "covalent_groups_of_non_metals_per_formula_unit": {"C7H11N3O2S": 1}, "dimensions_of_bonding": 0, "is_polar": false, "nearest_neighbours_Å": {"C–H": 1.08, "O–N": 1.24, "C–N": 1.34, "H–S": 1.35}, "neighbours": {"C1 and C4": "1 C at 1.38 to 1.48 Å and 2 N at 1.34 to 1.40 Å", "C2": "2 H at 1.09 Å (108° apart), 1 N at 1.46 Å and 1 C at 1.53 Å (N–C–C 115°)", "C3": "1 H at 1.09 Å, 2 C at 1.52 and 1.53 Å (C–C–C 109°) and 1 S at 1.83 Å", "C5": "1 H at 1.08 Å, 1 N at 1.35 Å and 1 C at 1.38 Å (N–C–C 109°)", "C6 and C7": "3 H at 1.09 Å and 1 C at 1.48 to 1.52 Å", "H1": "1 S at 1.35 Å, facing 1 S at 2.87 Å (S–H···S 137°)", "H2, H3, H4, H5, H6, H7, H8, H9, H10 and H11": "1 C at 1.08 to 1.09 Å", "O1 and O2": "1 N at 1.24 Å", "N1": "3 C (1 at 1.36, 1 at 1.38 and 1 at 1.46 Å)", "N2": "2 O at 1.24 Å (123° apart) and 1 C at 1.40 Å", "N3": "2 C at 1.34 and 1.35 Å (107° apart)", "S": "1 H at 1.35 Å and 1 C at 1.83 Å"}, "lowest_mixture_of_other_formulas": [{"formula": "(NH4)2S", "space_group": "Fm-3m", "share_of_atoms": 0.344, "formation_energy_eV_per_atom": -0.377, "structure_is_from": "OQMD"}, {"formula": "C", "share_of_atoms": 0.271}, {"formula": "NH4CH2O2N", "space_group": "Ibam", "share_of_atoms": 0.229, "formation_energy_eV_per_atom": -0.731, "structure_is_from": "the Materials Project"}, {"formula": "(NH4)2SO4", "space_group": "Pna2_1", "share_of_atoms": 0.156, "formation_energy_eV_per_atom": -0.92, "structure_is_from": "the Materials Project"}], "energy_above_that_mixture_meV_per_atom": 323}, "measured": ["The calculation began from the structure of COD 8103113 (Zeitschrift für Kristallographie - New Crystal Structures 226, 133, 2011).", "Measured: volume 9.66 Å³/atom (298 K, diffraction).", "Measured: volume 9.69 Å³/atom (273 K, diffraction)."], "notes_on_the_results": {"notes": ["DFT reaches this structure both by itself and after a learned potential has taken the relaxation's first steps. No distortion of lower symmetry was looked for, except any that an order of spins or orbitals brings, so the crystal may be unstable against one.", "The strongest bonds, judged by their lengths, form separate C₇H₁₁O₂N₃S groups, and the shortest contact between those is H–H at 2.11 Å. Between atoms other than H it is C–O at 3.11 Å.", "No moments survive from a start with parallel spins.", "The band gap is indirect, from Γ to the zone-boundary point k = (0.5, 0, −0.5). The least direct gap lies at Γ. Here k is in the reciprocal axes of the conventional cell."]}, "run_times": {"relaxation_and_ground_state": ["The learned potential PET-MAD, first guess at the structure, which DFT may not use (48 atoms): 25 s on 4 vCPUs (Intel Xeon).", "r²SCAN+rVV10 single point, 2 runs (48 atoms, 24 k-points, spin-polarised): 17 to 20 s each on 16 vCPUs (Intel Xeon).", "r²SCAN+rVV10 relaxation, 5 runs (48 atoms): from 8 s (24 k-points, 2 steps) to 37 s (24 k-points, 15 steps) on 16 vCPUs, summing to 1.7 min.", "r²SCAN+rVV10 single point with band energies, 2 runs (48 atoms, 24 k-points): 14 s (bands at 53 k-points) and 17 s (bands at 90 k-points) on 16 vCPUs (Intel Xeon).", "Together these used 46 vCPU-minutes."]}}